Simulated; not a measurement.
{"formula": "Li3CeS3", "space_group": "R-3", "property": "relaxed structure and formation energy", "method": {"name": "r²SCAN", "program": "dft", "known_error": "On compounds other than oxides and halides in our tests, it missed measured formation enthalpies by 0.06 eV per atom and volumes by 1.6% on average. Its competing phases and elements may have used any of our builds. Put on one zero, their energies agreed within 0.13 meV per atom in nine of ten, but about one magnetic run in fifty ended in another state."}, "notes": ["A learned potential took the relaxation's first steps, and DFT finished it. No distortion of lower symmetry was looked for, except any that an order of spins or orbitals brings, so the crystal may be unstable against one.", "The hull is built from a list of measured and predicted phases of these elements, in the same method. Most of those were relaxed by a learned potential and then loosely by DFT, which in a few left the potential's cell as it was.", "The formation energy is relative to bcc Li, fcc Ce and orthorhombic S₈.", "Our list of phases has no other structure of this formula, so none was compared.", "r²SCAN leaves the 4f electron of trivalent Ce at the Fermi level, which can make an insulator a metal. A partly filled 4f shell has several states in r²SCAN, and a calculation can end in one that is up to 0.1 eV per atom above the lowest.", "r²SCAN can choose the wrong magnetic order, or give one to a crystal that really has none.", "The moment on Ce is the spin alone, without the orbital moment, which opposes the spin and is usually larger."], "caution": "Some of these results are doubtful; see the notes after them.", "structure": {"cell": {"a": 7.117, "c": 19.941}, "sites": [["Li", "18f", 0.0102, 0.3076, 0.1234], ["Ce", "6c", 0, 0, 0.3335], ["S", "18f", 0.0038, 0.3625, 0.9136]], "relaxed_in": "r²SCAN", "before_relaxation": {"source": "a calculated one from the Alexandria database", "space_group": "R-3", "cell": {"a": 7.113, "c": 19.89}, "sites": [["Li", "18f", 0.0095, 0.3074, 0.1228], ["Ce", "6c", 0, 0, 0.3334], ["S", "18f", 0.0039, 0.3628, 0.9142]]}}, "values": {"formation_energy_eV_per_atom": -1.813, "energy_above_hull_meV_per_atom": 29, "cohesive_energy_eV_per_atom": 4.32, "band_gap_eV": 0.94, "gap_is_direct": false, "least_direct_gap_eV": 0.96, "density_g_per_cm3": 2.93, "volume_Å3_per_atom": 20.83, "magnetic_order": "ferromagnetic", "kind_of_order_is_decided_in_this_method": false, "net_moment_μB_per_formula_unit": 1.0, "dimensions_of_bonding": 3, "is_polar": false, "nearest_neighbours_Å": {"Li–S": 2.46, "Ce–S": 2.84}, "neighbours": {"Li": "4 S at 2.46 to 2.54 Å [LiS₄ tetrahedron, angles 102 to 126°]", "Ce": "6 S (3 at 2.84 and 3 at 2.87 Å) [CeS₆ octahedron, angles 87 to 97°]", "S": "4 Li at 2.46 to 2.54 Å and 2 Ce at 2.84 and 2.87 Å"}, "shortest_distances_of_other_pairs_Å": {"Li–Li": 2.88, "Li–Ce": 3.46}, "lowest_mixture_of_other_formulas": [{"formula": "LiCeS2", "space_group": "Pnma", "share_of_atoms": 0.571, "formation_energy_eV_per_atom": -2.09, "structure_is_by_analogy": true}, {"formula": "Li2S", "space_group": "Fm-3m", "share_of_atoms": 0.429, "formation_energy_eV_per_atom": -1.511, "structure_is_from": "the Materials Project"}], "energy_above_that_mixture_meV_per_atom": 29}, "notes_on_the_results": {"notes": ["The lowest orders that were compared lie within 1 meV per magnetic atom of each other, so in this method the crystal would order only below about 10 K, if at all, unless other pairs of spins couple more strongly.", "Through its 4 S, Li shares edges with 3 Li and 2 Ce, and corners with 6 Li (Li–S–Li 97 to 121°) and 4 Ce. Through its 6 S, Ce shares edges with 6 Li and 3 Ce, and corners with 12 Li.", "The magnetic order is undecided, since the lowest states are too close to rank with confidence.", "The band gap is indirect, from the zone-boundary point k = (0, 0, 1.5) to a point near k = (0.38, −0.34, 1.25). Both edges of the gap belong to the majority spin. The least direct gap within one spin lies at a point near k = (0.03, 0.25, 1.11). Here k is in the reciprocal axes of the conventional cell.", "Beside the open 4f shell of trivalent Ce, the gap in r²SCAN usually opens at the 4f levels, and one of this size was typically a third of HSE06's in our tests."]}, "run_times": {"relaxation_and_ground_state": ["The learned potential PET-MAD, first guess at the structure, which DFT may not use (14 atoms): 13 s on 4 vCPUs (AMD EPYC).", "r²SCAN single point, 2 runs (14 atoms, spin-polarised): 32 s (4×4×4 k-mesh, light settings) and 39 s (50 k-points) on 4 vCPUs (Intel Xeon).", "r²SCAN single point, 4 runs (spin-polarised): from 13 s (14 atoms, 196 k-points, light settings) to 62 s (14 atoms, 7×7×7 k-mesh) on 16 vCPUs, summing to 2.1 min.", "r²SCAN relaxation, 2 runs (14 atoms, spin-polarised): 2.9 min (162 k-points, 6 steps) and 3.1 min (7×7×7 k-mesh, 4 steps) on 16 vCPUs (Intel Xeon).", "r²SCAN single point (14 atoms, 196 k-points, light settings): 18 s on 4 vCPUs (Intel Xeon).", "r²SCAN single point, 11 runs (spin-polarised): from 12 s (14 atoms, 4×4×4 k-mesh, light settings) to 79 s (28 atoms, 100 k-points, light settings) on 16 vCPUs (Intel Xeon), summing to 5.5 min.", "r²SCAN relaxation (14 atoms, 162 k-points, spin-polarised, 5 steps): 15 s on 16 vCPUs (AMD EPYC).", "r²SCAN single point with band energies, 2 runs (14 atoms, 7×7×7 k-mesh, spin-polarised): 87 s (bands at 52 k-points) and 2.1 min (bands at 91 k-points) on 16 vCPUs (Intel Xeon).", "Together these used 4.8 vCPU-hours."]}}